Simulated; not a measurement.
{"formula": "PaVCo2H6", "space_group": "R-3m", "property": "band gap", "method": {"name": "HSE06, without phonons or spin–orbit coupling", "program": "dft", "known_error": "In our tests HSE06 and r²SCAN disagreed on which magnets are half-metals, as on Co₂MnSi and Co₂FeSi, and we have no test of one spin's gap against measurement."}, "notes": ["The run keeps the crystal's symmetry, so it could miss a gap that needs orbitals or charges to order.", "HSE06 exaggerates a metal's splitting of the spins, and can make a half-metal of one that really has no such gap, or no moments.", "The remaining notes are on the crystal's structure and ground state.", "Few compounds of Pa have been made, so a missing competing phase is likelier than usual.", "DFT can miss strong correlation in the 5f bands of protactinium, so the real states at the Fermi level may be quite different.", "r²SCAN can give a metal moments that are too large, or that the real one lacks, and can choose the wrong order."], "structure": {"cell": {"a": 4.318, "c": 14.578}, "sites": [["Pa", "3a", 0, 0, 0], ["V", "3b", 0, 0, 0.5], ["Co", "6c", 0, 0, 0.2038], ["H", "18h", 0.1553, 0.8447, 0.4001]], "relaxed_in": "r²SCAN", "starting_structure": "a calculated one from the Alexandria database"}, "values": {"band_gap_eV": 0.0, "gap_of_one_spin_eV": 0.66}, "ground_state": {"method": "r²SCAN", "program": "dft", "energy_above_hull_meV_per_atom": 0, "band_gap_eV": 0.0, "band_gap_with_spin_orbit_eV": 0.0, "magnetic_order": "ferromagnetic"}, "notes_on_the_results": {"notes": ["The valence and conduction bands overlap, by at least 0.27 eV.", "It is a half-metal in HSE06: the minority spin has a gap of 0.66 eV, with the Fermi level about 0.3 eV above the gap's lower edge.", "In r²SCAN it isn't a half-metal."]}, "run_times": {"this_property": ["HSE06 single point with band energies, 3 runs (10 atoms, 196 k-points, bands at 12 k-points, spin-polarised): 3.5 to 13 min each on 16 vCPUs (Intel Xeon), summing to 28 min.", "PBEsol+U single point, 7 runs (10 atoms, 36 k-points, spin-polarised): 10 to 29 s each on 4 vCPUs (Intel Xeon), summing to 2.1 min.", "PBEsol+U search for the lowest filling of the orbitals (10 atoms, 36 k-points, spin-polarised, light settings): 1.8 min on 4 vCPUs (Intel Xeon).", "HSE06 single point with band energies, with its SCF unconverged, 2 runs (10 atoms, 196 k-points, bands at 12 k-points, spin-polarised): 65 s to 2.6 min each on 16 vCPUs (Intel Xeon).", "Together these used 8.7 vCPU-hours."]}}